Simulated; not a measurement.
{"formula": "Tc", "space_group": "P6_3/mmc", "property": "relaxed structure and ground state", "method": {"name": "AM05", "program": "VASP 6.6.1", "in_general": "The crystal is relaxed with density functional theory in VASP, a plane-wave PAW code, using AM05, a GGA functional, with spin. DFT starts from a learned potential's guess (PET-MAD or PET-OMat) where that lies near the starting structure, and from the starting structure too where the guess goes far. A few collinear magnetic orders are tried wherever a moment survives, and the relaxation keeps the starting symmetry unless such an order lowers it. All this is at 0 K, for perfectly ordered crystals, without zero-point energy, spin–orbit coupling, a Hubbard U or long-range dispersion forces. VASP gives the energies, forces and stresses, and our own optimiser moves the atoms and the cell, with the stress corrected for the finite cutoff."}, "notes": ["Technetium has no stable isotope, so this crystal is radioactive."], "structure": {"cell": {"a": 2.718, "c": 4.354}, "sites": [["Tc", "2c", "1/3", "2/3", 0.25]], "relaxed_in": "AM05", "starting_structure": "a measured one from the Crystallography Open Database", "before_relaxation": {"space_group": "P6_3/mmc", "cell": {"a": 2.74, "c": 4.398}, "sites": [["Tc", "2c", "1/3", "2/3", 0.25]]}}, "values": {"volume_Å3_per_atom": 13.93, "density_g_per_cm3": 11.67, "formation_energy_eV_per_atom": 0.0, "band_gap_eV": 0.0, "magnetic_order": "none"}, "measured": ["Measured at an unlisted temperature: a = 2.740 Å and c = 4.398 Å (Trzebiatowski and Rudzinski, Journal of the Less-Common Metals 6, 244, 1964; COD 1541062). The relaxed volume is 2.6% smaller."], "notes_on_the_results": {"notes": ["Relaxed Tc: space group P6_3/mmc, 2 atoms in the primitive cell, 13.93 Å³ per atom, 11.67 g/cm³", "Neighbours: Tc has 12 Tc (6 at 2.68 and 6 at 2.72 Å) [anticuboctahedron].", "Formation energy: 0.000 eV per atom, from hcp Tc (space group P6_3/mmc).", "Magnetism: no moments. No lower state came from starting with parallel or opposed spins.", "Band gap (AM05): none, so it is a metal. The density of states at the Fermi level, averaged over about 0.1 eV, is 0.92 per eV per atom."]}, "run_times": {"this_calculation": ["VASP, AM05 single point, 6 runs (light settings): from 12 s (2 atoms, 1,764 k-points) to 55 s (4 atoms, 882 k-points, spin-polarised) on 16 vCPUs (AMD EPYC), summing to 2.9 min.", "The learned potential PET-OMat, finite-difference Hessian to precondition DFT's relaxation, 2 runs (2 atoms): 10 s each on 4 vCPUs (AMD EPYC).", "VASP, AM05 relaxation, 2 runs (2 atoms): 34 s (2,025 k-points, 4 steps) and 42 s (4,800 k-points, 3 steps) on 16 vCPUs (AMD EPYC).", "VASP, AM05 single point with band energies (2 atoms, 1,764 k-points, bands at 300 k-points): 17 s on 16 vCPUs (Intel Xeon).", "Together these used 73 vCPU-minutes."]}}